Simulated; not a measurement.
{"formula": "CoSbS", "space_group": "Pbca", "property": "spin–orbit splittings at the band edges", "method": {"name": "r²SCAN with spin–orbit coupling", "program": "dft", "known_error": "In our tests on 11 semiconductors with no atom heavier than tellurium, r²SCAN's split-off energies were typically 5% under the measured ones (in Carrier and Wei, arXiv:cond-mat/0403409), while its gaps are usually too narrow, and its spin splittings have had only one test against measurement (Sakano et al., arXiv:1205.3005)."}, "notes": ["The bands, and so the gap, were made self-consistent with spin–orbit coupling, with no atom moved.", "The crystal has an inversion, which with time reversal keeps every level twofold, so no band's spins are split.", "Coordinates of k are in the reciprocal axes of the conventional cell."], "caution": "The crystal's structure or ground state is in some doubt; see the notes after the results.", "values": {"r²SCAN_gap_without_the_coupling_eV": 0.5, "r²SCAN_gap_with_the_coupling_eV": 0.51, "valence_top_at": "near k = (0, 0.25, 0.33)", "conduction_bottom_at": "near k = (0.29, 0, 0)", "valence_spin_splitting_meV": 0, "valence_spin_splitting_coefficient_α_eV_Å": 0, "conduction_spin_splitting_meV": 0, "conduction_spin_splitting_coefficient_α_eV_Å": 0}, "measured": ["Measured: band gap 0.62 eV (single crystal, 10 K, absorption edge in optical conductivity).", "Measured: band gap 0.69 eV (thermal gap from high-temperature resistivity, Arrhenius fit of resistivity).", "Measured: optical gap 0.62 eV (roughly, below 200 K, by extrapolating the optical absorption edge, on a single crystal)."], "structure": {"cell": {"a": 5.845, "b": 5.924, "c": 11.669}, "sites": [["Co", "8c", 0.0152, 0.1801, 0.1401], ["Sb", "8c", 0.1297, 0.1916, 0.9305], ["S", "8c", 0.1254, 0.5563, 0.1859]], "relaxed_in": "r²SCAN", "starting_structure": "a calculated one from the Materials Project"}, "ground_state": {"method": "r²SCAN", "program": "dft", "energy_above_hull_meV_per_atom": 50, "magnetic_order": "none"}, "notes_on_the_results": {"notes": ["Without the coupling, neither edge is a threefold level that lies clear of the other bands, so no split-off energy is given.", "The remaining notes are on the crystal's structure and ground state.", "The crystal lies 50 meV per atom above another structure of this formula, a measured one (COD 9004094) in space group Pbca too but with its atoms arranged differently.", "In r²SCAN, a gap as narrow as this crystal's is often half the real one, or less."]}, "run_times": {"this_property": ["r²SCAN+SOC single point with band energies (24 atoms, 48 k-points, with a search for the band edges over many further k-points): 38 s on 16 vCPUs (AMD EPYC)."]}}